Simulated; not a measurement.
{"film": "amorphous In–Ga–Zn oxide (In:Ga:Zn = 1:4:1)", "defect": "an oxygen vacancy", "method": "Plane-wave PAW DFT in VASP 6.6.1, with the potentials In_d, Ga_d_GW, Zn, O and H, at 450 eV, in a periodic amorphous cell of about 72 metal atoms, made self-consistent at the one k-point (¼, ¼, ¼). Each run begins with a rough one in PBEsol, which in a charged cell gives a BRMIX warning, as it starts from neutral atoms. Every run is a single point at a structure that r²SCAN relaxed in our DFT code, in a cell that a learned potential had quenched. A defect's structure is a minimum from a search about one site. It needn't be the lowest there, nor its charge the stable one. The cell has one defect for about 100 O, and a uniform background cancels any charge. Its O are matched to the perfect film's by the least movement, which also names any vacant site, and a distance from the defect is from the nearest of that site and its H. r²SCAN and LAK are meta-GGAs, and HSE06 is a screened hybrid. A shift is a core electron's binding energy, as XPS sees it, less its element's mean in the perfect cell. An initial-state shift has no hole, and is that of the depth of r²SCAN's 1s level, for the metals too. A shift with the hole comes from the cost in total energy of taking an electron from one atom's O 1s, In 3d, Ga 2p or Zn 2p shell and out of the cell, while the valence electrons relax, without spin, and the atoms and the other core electrons are held. That cost less the 1s level's depth is set against its mean over eight O, or two atoms of that metal, drawn at random from the perfect cell, and the difference is added to the initial-state shift. A defect's cell is aligned with the perfect one on the levels of the half of the atoms that lie furthest from the defect. The atoms described are any hydroxyl's O, the nearest metal to any H on metal and, where electrons are trapped, the nearby metal or pair of metals whose spheres gain most s electrons in r²SCAN. Beside an H, those must also match the metals that hold the electrons in our DFT code. If that leaves no O or no metal, the most changed one is added, which is that within 4 Å whose 1s level the defect moves most, up or down. In, Ga and Zn count as bonded to O within 2.65, 2.35 and 2.5 Å, and to H within 2.45, 2.2 and 2.25, and H to O within 1.3.", "film's_making": "The film is modelled by 8 cubic, periodic and stoichiometric cells of 174 atoms, with no surface and no hydrogen of their own. A learned potential cooled each from a melt, at 10 K/ps from 1,900 to 700 K, at no pressure. r²SCAN relaxed the cells to zero pressure, though a cube keeps a shear stress of about 1 GPa, and aged them: it put a vacancy (neutral, and +2) or a proton at each O, or a hydride beside each metal atom, relaxed, undid that and relaxed again, and kept any form that was over 0.04 eV lower with no O–O or metal–metal bond. A wider search can still find lower ones. A sputtered or ALD film isn't made so, and its structure may differ.", "known_errors": "An initial-state shift can have the wrong sign beside a defect: in our first 450 or so defects, r²SCAN's hole added 0.4 to 1.0 eV at a hydroxyl, and took 0.3 to 1.0 eV from a metal with trapped electrons, 0.2 ± 0.1 from a hydride's metal and 0.1 ± 0.2 from an O beside a vacancy. Beside a charged defect that was alone, with no free carriers, the shifts would be roughly 0.2 eV higher for each positive charge and lower for each negative one, which can be 100% of them, and that isn't added. The few drawn atoms leave the zero of the shifts with a hole unsure by about 0.04 eV, or 8% of a shift of 0.5 eV. In five defects' cells, a cutoff of 600 eV or four k-points moved r²SCAN's shifts by at most 0.01 eV, or 2% of their mean size. Between gases, such shifts were within about 5% of those of PySCF with all electrons, though each metal had only two or three gases. No larger cell was tried, and no second code has repeated a film.", "lab_check": "Against hydroxyls' measured O 1s shifts in eight crystalline hydroxides and oxyhydroxides, r²SCAN's were 14% (0.16 eV) off on average, mostly too small, which passes our bar of 25%. LAK's and HSE06's were 12% off. In amorphous InGaZnO₄, ZnGa₂O₄ and ZnAl₂O₄, seven separations of O 1s from a metal's line, less the same in that metal's own oxide, were 92% (0.23 eV) off in r²SCAN, which misses that bar, though the sources themselves scatter by 0.1 to 0.3 eV. The shifts of metal–metal bonds in GaSe and InSe had the right sign and were 33% too small, but are too few for a test. No shift at a vacancy or a hydride was checked.", "series": "XPS shifts: oxygen vacancies in amorphous In–Ga–Zn oxide (In:Ga:Zn = 1:4:1)", "cell": {"name": "cell 5, site 144", "atoms_with_no_defect": "In12 Ga48 Zn12 O102", "side_Å": 12.86, "film's_density_g/cm³": 5.53}, "charge": "0", "metals_about_the_vacant_site_in_the_perfect_film": "GaZn2", "atoms_within_4_Å_of_the_defect_or_described_below,_by_their_numbers_in_this_cell,_xyz_in_Å": "the vacant site: 0.00 0.00 0.00; Zn 68: -1.40 0.40 0.15; Ga 21: 0.66 1.08 1.19; Zn 71: -0.20 -1.91 0.02; O 117: 1.60 -2.33 0.45; O 147: -2.33 0.64 -1.56; O 74: -1.43 -2.06 -1.51; O 143: 2.37 0.70 1.69; O 168: 1.05 2.81 0.40; O 109: -2.76 0.24 1.45; O 166: -0.40 1.83 2.55; Ga 40: -1.61 -0.64 -2.65; O 155: 0.49 -0.91 3.01; O 127: 0.01 0.05 -3.29; O 108: -1.42 -2.73 1.47; O 139: -1.88 2.84 0.19; In 7: 2.47 -1.35 2.21; Zn 69: 3.23 -1.64 -0.93; O 103: 2.86 -0.46 -2.38; Ga 54: -2.37 2.44 -1.62; Ga 17: -1.02 -1.93 3.09; O 161: 0.90 -2.89 -2.34; Ga 20: -2.02 1.08 3.08; Ga 52: -0.41 3.89 0.51", "about_this_form": ["The film doesn't go back once this defect is undone, so its changes include a lasting rearrangement."], "atoms": [{"line": "O 1s of atom 161", "is": "the most changed O within 4 Å", "neighbours_(and_how_many_O_each_metal_has)": "Ga at 1.83 Å (4 O), Ga at 1.97 Å (5 O), In at 2.16 Å (5 O)", "from_the_defect_Å": 3.82, "in_the_perfect_film": "Ga at 1.85 Å (4 O), Zn at 1.97 Å (4 O), Ga at 2.09 Å (5 O), In at 2.21 Å (5 O)", "moved_from_there_Å": 0.13, "initial-state_shift_in_r²SCAN_eV": -0.2, "of_which_the_change_from_the_perfect_film_eV": -0.67, "shift_with_the_hole_eV": {"r²SCAN": -0.22, "LAK": -0.22, "HSE06": -0.2}}, {"line": "Zn 2p of atom 68", "is": "a metal with a share of the trapped electrons", "neighbours": "O at 1.89, 1.96 and 2.49 Å; nearest metal Ga at 2.40 Å", "from_the_defect_Å": 1.46, "in_the_perfect_film": "O at 1.89, 1.98, 2.09, 2.22 and 2.22 Å; nearest metal Zn at 2.75 Å", "moved_from_there_Å": 1.24, "s_electrons_gained_in_r²SCAN": 0.17, "initial-state_shift_in_r²SCAN_eV": 1.37, "of_which_the_change_from_the_perfect_film_eV": 1.35, "shift_with_the_hole_eV": {"r²SCAN": 0.5, "LAK": 0.45, "HSE06": 0.49}}, {"line": "Ga 2p of atom 21", "is": "a metal with a share of the trapped electrons", "neighbours": "O at 1.83, 1.88 and 1.94 Å; nearest metal Zn at 2.40 Å", "from_the_defect_Å": 1.74, "in_the_perfect_film": "O at 1.81, 1.82, 1.84 and 1.90 Å; nearest metal Ga at 3.04 Å", "moved_from_there_Å": 0.12, "s_electrons_gained_in_r²SCAN": 0.08, "initial-state_shift_in_r²SCAN_eV": 0.0, "of_which_the_change_from_the_perfect_film_eV": 0.46, "shift_with_the_hole_eV": {"r²SCAN": -0.51, "LAK": -0.53, "HSE06": -0.55}}], "other_atoms_within_4_Å": {"columns": "the atom (and its neighbours), its distance from the defect in Å, its initial-state shift in r²SCAN, and the change in that from the perfect film, in eV", "rows": ["Zn 71 (3 O, was 4 O) 1.92 1.00 0.68", "O 117 (In2Zn2, was In2Zn) 2.86 0.27 0.63", "O 147 (Ga2Zn) 2.87 0.46 0.61", "O 74 (Ga2Zn, was Ga2Zn2) 2.92 0.20 -0.09", "O 143 (InGa2) 2.99 -0.21 0.10", "O 168 (InGa2) 3.03 0.10 0.00", "O 109 (Ga2Zn) 3.13 -0.16 0.05", "O 166 (InGa2) 3.16 -0.19 0.01", "Ga 40 (4 O) 3.17 0.09 0.08", "O 155 (InGaZn) 3.18 -0.55 0.14", "O 127 (InGa2) 3.29 0.53 -0.07", "O 108 (Ga2Zn) 3.40 0.47 0.22", "O 139 (InGa2Zn, was InGa2) 3.41 0.60 0.40", "In 7 (6 O) 3.58 -0.47 0.08", "Zn 69 (4 O) 3.74 0.10 -0.06", "O 103 (InGaZn) 3.75 0.08 -0.10", "Ga 54 (4 O) 3.77 0.24 0.35", "Ga 17 (4 O) 3.79 0.04 0.09", "Ga 20 (5 O) 3.84 0.07 0.05", "Ga 52 (4 O) 3.94 0.37 0.12"]}, "initial-state_shifts_in_r²SCAN_of_the_cell's_101_O": {"mean_change_from_the_perfect_film_of_the_13_within_4_Å_eV": 0.1, "greatest_eV": {"here": 1.25, "at_the_same_sites_in_the_perfect_film": 1.21}, "number_over_+0.8_eV": {"here": 4, "at_the_same_sites_in_the_perfect_film": 3}}, "mean_seconds_for_one_hole_on_16_vCPUs,_with_the_last_two_starting_from_r²SCAN's_orbitals": {"the start in PBEsol": 273, "r²SCAN": 411, "LAK": 407, "HSE06": 2878}, "run_times": ["r²SCAN ground state, with core levels and field gradients, in VASP, 2 runs (173 to 174 atoms): 490 to 600 s each on 16 vCPUs (Intel Xeon).", "single points with a core hole in r²SCAN, then LAK, then HSE06, in VASP, 3 runs (173 atoms): 3,787 to 4,219 s each on 16 vCPUs (AMD EPYC, Intel Xeon).", "LAK ground state, with core levels and field gradients, in VASP (173 atoms): 1,037 s on 16 vCPUs (AMD EPYC).", "HSE06 ground state, with core levels and field gradients, in VASP (173 atoms): 3,559 s on 16 vCPUs (AMD EPYC)."]}